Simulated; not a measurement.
{"material": "amorphous Si₀.₆Al₀.₄O₁.₈ on monolayer MoSe₂", "family": "amorphous insulators on monolayer channels", "design": {"channel": "MoSe2", "host": "Si", "guest": "Al", "share": 0.4, "nitrogen": 0}, "what": "one periodic stack of amorphous Si₀.₆Al₀.₄O₁.₈ and monolayer MoSe₂, with two interfaces", "formula": "Al20Mo12H8O94Se24Si30", "method": "A stack is periodic, with one perfect trigonal prismatic sheet of 12 formula units between the two faces of a film of the insulator. The film was melted and quenched alone by the learned potential PET-MAD, with every mass set to 25 u, and four hydrogens on each face, which extra anions balance (two H₂O in an oxide). Restraints kept it within 21 Å, the anions apart, and each hydrogen on an anion near its face. That potential, with D3's dispersion, laid the sheet on the film and set the stack's height. Then r²SCAN+rVV10 relaxed its atoms for up to about eight steps at Γ, and r²SCAN at one other k-point lined up the sheet and the film's middle by the potentials at their atoms. The insulator's edges are medians over 6 cells of the glass alone, which PET-MAD quenched and r²SCAN relaxed. They are from PBE0 with 1/ε∞ of exact exchange, in one snapshot of PET-MAD's zero-point and 300 K vibrations. The sheet is cut from the 2H crystal, as r²SCAN+rVV10 relaxes that. Its edges are the free sheet's in HSE06, each moved as spin–orbit coupling moves r²SCAN's. The code is our DFT code, but for the crystal, the spin–orbit shifts and the glass's ε∞, which are VASP's.", "check_against_measurements": {"summary": "This method failed its check, against 20 barriers for holes by photoemission on MoS₂ and WS₂ of one or more layers. A change of insulator was 1.31 eV off (root mean square), where 0.5 was allowed and predicting no change gives 1.28. The values were 1.0 eV off, and the worst, one each of TiO₂ and ZnO, 2.5 eV. Three changes of channel on silica were 0.95 eV off, against 0.57. Six conduction edges by internal photoemission were from 0.4 eV too low to 1.4 eV too high. These figures are from before hydrogen was tethered to the anions in the melt. The channel's gap, which the barrier for electrons subtracts, is unchecked, as are the density, the permittivity and the bonds.", "properties": {}}, "caveats": ["The barriers rest on the dipoles of the film's faces, which the potential and the assumed amount of hydrogen set, and the standard errors leave that out. The potential feels no long-range field, and nothing keeps a film unpolarised. So a stack's barriers are for the film's middle, between faces whose own can differ by 2 eV. An insulator that is grown on a sheet may meet it quite differently, and its screening of the sheet's gap isn't included.", "A stack has a gap if r²SCAN gives it over 0.3 eV at its one k-point. The others are averaged in, and the mean is unsound if they are the majority.", "By our own rule, a cell is partly crystallised if its cations' strongest Bragg peak is over half a perfect crystal's. Glassy ones have 0.15 to 0.4 of it, and some lie between.", "The hybrid's gaps of these glasses can miss those of real films by about 2 eV either way. Silica's is 9.9 eV against a measured 8.9 (Afanas'ev and Stesmans, 2000).", "The quick quench leaves defects in some films, such as molecules of water, or silicon with under four anions."], "this_stack": {"electron_barrier_ev": 3.519, "hole_barrier_ev": 3.388, "r2scan_gap_at_one_k_point_ev": 1.972}, "mean_of_all_stacks": {"electron_barrier_ev": 2.117, "hole_barrier_ev": 4.793, "percent_with_a_gap": 100.0}, "partly_crystallised": false, "strongest_bragg_peak_of_the_cations": 0.173, "closest_pair_across_without_hydrogen": {"atoms": "Se–Al", "angstrom": 2.54}, "hydrogens_on_no_anion": 0, "oxygens_with_two_or_more_hydrogens": 0, "silicons_with_under_four_anions": 0, "quench_ps": 14.1, "structure_from_learned_potential": {"lattice_angstrom": [[11.46, 0.0, 0.0], [-5.73, 9.924, 0.0], [0.0, 0.0, 26.761]], "sites_fractional": [["Mo", 0.133, 0.6541, 0.0532], ["Se", 0.8003, 0.3211, 0.9927], ["Se", 0.8004, 0.3207, 0.1167], ["Mo", 0.3012, 0.9906, 0.0531], ["Se", 0.9661, 0.6537, 0.992], ["Se", 0.9692, 0.6557, 0.1163], ["Mo", 0.1332, 0.154, 0.0543], ["Se", 0.8007, 0.8207, 0.9924], ["Se", 0.8017, 0.8218, 0.1162], ["Mo", 0.2976, 0.4843, 0.0546], ["Se", 0.9665, 0.1541, 0.9923], ["Se", 0.9664, 0.1543, 0.1161], ["Mo", 0.4681, 0.822, 0.0527], ["Se", 0.1318, 0.4852, 0.9927], ["Se", 0.1332, 0.489, 0.1157], ["Mo", 0.4677, 0.3208, 0.0549], ["Se", 0.1329, 0.9883, 0.9918], ["Se", 0.1345, 0.9881, 0.1156], ["Mo", 0.6366, 0.6535, 0.0545], ["Se", 0.3006, 0.3198, 0.9927], ["Se", 0.2993, 0.32, 0.1167], ["Mo", 0.8003, 0.9877, 0.0543], ["Se", 0.4662, 0.6481, 0.9941], ["Se", 0.4672, 0.6549, 0.1153], ["Mo", 0.6336, 0.1549, 0.0546], ["Se", 0.3009, 0.8216, 0.991], ["Se", 0.3017, 0.8244, 0.1127], ["Mo", 0.8017, 0.4877, 0.0548], ["Se", 0.4692, 0.1568, 0.9925], ["Se", 0.4663, 0.1539, 0.1166], ["Mo", 0.9678, 0.8211, 0.0541], ["Se", 0.6352, 0.4865, 0.9929], ["Se", 0.635, 0.4877, 0.1167], ["Mo", 0.966, 0.3205, 0.0545], ["Se", 0.6349, 0.9895, 0.9922], ["Se", 0.6322, 0.9865, 0.1155], ["Al", 0.2238, 0.957, 0.7451], ["O", 0.8001, 0.8336, 0.7543], ["Al", 0.3346, 0.2782, 0.327], ["O", 0.162, 0.2164, 0.4778], ["Al", 0.5314, 0.1493, 0.5903], ["O", 0.269, 0.8577, 0.3037], ["O", 0.1382, 0.6238, 0.6153], ["O", 0.3463, 0.1654, 0.2869], ["O", 0.8815, 0.4663, 0.4285], ["O", 0.3588, 0.0708, 0.61], ["O", 0.5665, 0.79, 0.8953], ["O", 0.7894, 0.659, 0.3411], ["O", 0.55, 0.2963, 0.6137], ["Al", 0.5081, 0.2708, 0.7435], ["O", 0.6729, 0.2776, 0.7313], ["Si", 0.0685, 0.0614, 0.3914], ["O", 0.1136, 0.2993, 0.6612], ["O", 0.7543, 0.0457, 0.8713], ["O", 0.6835, 0.4675, 0.3945], ["Si", 0.351, 0.8403, 0.4261], ["Si", 0.5417, 0.8715, 0.6736], ["Al", 0.1856, 0.5633, 0.2545], ["O", 0.1159, 0.0023, 0.6338], ["O", 0.2794, 0.3803, 0.2954], ["Si", 0.6503, 0.1284, 0.7474], ["Si", 0.7186, 0.2434, 0.3221], ["Si", 0.728, 0.1844, 0.5323], ["O", 0.2004, 0.5857, 0.7045], ["O", 0.4846, 0.5109, 0.8681], ["O", 0.7819, 0.4537, 0.6589], ["O", 0.9578, 0.1068, 0.3995], ["O", 0.543, 0.6812, 0.353], ["O", 0.7139, 0.9388, 0.373], ["Al", 0.9737, 0.4653, 0.483], ["Al", 0.6366, 0.0259, 0.2518], ["O", 0.8393, 0.8248, 0.6268], ["O", 0.6285, 0.9126, 0.6223], ["Al", 0.8437, 0.3974, 0.7048], ["O", 0.1563, 0.3531, 0.5654], ["O", 0.1717, 0.0437, 0.5391], ["O", 0.5698, 0.1521, 0.5274], ["Si", 0.8698, 0.9992, 0.2557], ["Si", 0.7709, 0.6575, 0.4784], ["O", 0.2921, 0.7133, 0.216], ["Si", 0.4571, 0.4736, 0.8094], ["O", 0.8469, 0.3197, 0.5144], ["O", 0.5169, 0.1035, 0.7819], ["Si", 0.1226, 0.625, 0.7459], ["Al", 0.1926, 0.3653, 0.5032], ["O", 0.7959, 0.1982, 0.3641], ["O", 0.6652, 0.5685, 0.6157], ["O", 0.2032, 0.1697, 0.3668], ["O", 0.4869, 0.9507, 0.8598], ["O", 0.2896, 0.6969, 0.4543], ["Al", 0.4479, 0.6219, 0.8978], ["Si", 0.1982, 0.9828, 0.5886], ["O", 0.017, 0.8021, 0.283], ["O", 0.2284, 0.8655, 0.4127], ["O", 0.7415, 0.049, 0.5327], ["O", 0.9561, 0.0546, 0.8062], ["O", 0.4737, 0.1748, 0.873], ["O", 0.7355, 0.1923, 0.2673], ["Al", 0.9571, 0.9884, 0.64], ["O", 0.0758, 0.6084, 0.2788], ["O", 0.6984, 0.1609, 0.5987], ["O", 0.8214, 0.8523, 0.2811], ["Si", 0.5662, 0.8331, 0.353], ["O", 0.439, 0.8347, 0.3781], ["O", 0.7202, 0.4949, 0.491], ["O", 0.1057, 0.437, 0.466], ["O", 0.3408, 0.4993, 0.479], ["O", 0.0624, 0.3028, 0.7553], ["O", 0.5589, 0.6098, 0.7776], ["O", 0.9031, 0.0944, 0.305], ["O", 0.5858, 0.0142, 0.704], ["O", 0.8782, 0.2676, 0.6906], ["O", 0.2865, 0.9887, 0.8144], ["O", 0.928, 0.6651, 0.5956], ["O", 0.9197, 0.7243, 0.4526], ["O", 0.5748, 0.7787, 0.7089], ["O", 0.4577, 0.9625, 0.4594], ["Si", 0.0662, 0.6762, 0.5751], ["Si", 0.8989, 0.8019, 0.3169], ["O", 0.3149, 0.3002, 0.6227], ["O", 0.0055, 0.0503, 0.2221], ["O", 0.4591, 0.4404, 0.3536], ["O", 0.779, 0.7207, 0.5343], ["Al", 0.8763, 0.1391, 0.8262], ["O", 0.4644, 0.9856, 0.2442], ["O", 0.7508, 0.9903, 0.2213], ["Si", 0.8046, 0.6966, 0.5923], ["Si", 0.6374, 0.7677, 0.7616], ["Si", 0.9459, 0.9732, 0.7567], ["O", 0.3126, 0.5355, 0.6306], ["O", 0.2973, 0.4276, 0.7994], ["Si", 0.7197, 0.4082, 0.443], ["O", 0.1759, 0.8379, 0.5741], ["O", 0.668, 0.663, 0.439], ["Al", 0.0582, 0.8173, 0.4149], ["O", 0.0717, 0.9516, 0.7501], ["Al", 0.3838, 0.8098, 0.2726], ["O", 0.1118, 0.4001, 0.2329], ["O", 0.6103, 0.859, 0.8016], ["Si", 0.4475, 0.0539, 0.8362], ["O", 0.0404, 0.6005, 0.5234], ["O", 0.5584, 0.8782, 0.2947], ["Si", 0.2274, 0.3732, 0.6178], ["Si", 0.2068, 0.108, 0.4836], ["O", 0.3588, 0.1535, 0.471], ["O", 0.1524, 0.5553, 0.7963], ["O", 0.3863, 0.7918, 0.6554], ["Si", 0.6407, 0.4367, 0.6453], ["Si", 0.8409, 0.0877, 0.3608], ["Al", 0.4886, 0.1225, 0.4658], ["Si", 0.2601, 0.6355, 0.6491], ["Si", 0.1057, 0.7411, 0.3079], ["O", 0.0261, 0.6869, 0.3631], ["O", 0.9911, 0.9056, 0.3643], ["Si", 0.9979, 0.2379, 0.7012], ["O", 0.4813, 0.3488, 0.7951], ["Al", 0.3851, 0.2199, 0.6524], ["O", 0.7726, 0.1461, 0.78], ["O", 0.9625, 0.5351, 0.7381], ["Si", 0.6113, 0.9143, 0.8582], ["Si", 0.2623, 0.5473, 0.442], ["Si", 0.1503, 0.4129, 0.7973], ["O", 0.798, 0.4045, 0.3233], ["O", 0.6358, 0.2495, 0.4421], ["O", 0.0344, 0.3126, 0.8442], ["O", 0.2791, 0.5671, 0.8896], ["O", 0.3549, 0.1242, 0.7143], ["O", 0.5559, 0.1508, 0.3321], ["Al", 0.85, 0.5379, 0.3642], ["Si", 0.7476, 0.0402, 0.5941], ["Al", 0.617, 0.5792, 0.3801], ["O", 0.9533, 0.0677, 0.7052], ["O", 0.5238, 0.3757, 0.6911], ["O", 0.3324, 0.6358, 0.2922], ["O", 0.8943, 0.0835, 0.6122], ["Al", 0.4152, 0.0654, 0.2929], ["O", 0.1894, 0.7886, 0.7457], ["O", 0.1011, 0.9943, 0.4416], ["O", 0.2648, 0.5207, 0.3842], ["Al", 0.3698, 0.5341, 0.3353], ["H", 0.2037, 0.3559, 0.2728], ["H", 0.016, 0.3446, 0.2375], ["H", 0.2592, 0.7539, 0.1925], ["H", 0.085, 0.0607, 0.2386], ["H", 0.2481, 0.631, 0.8898], ["H", 0.4773, 0.2522, 0.8561], ["H", 0.2183, 0.9803, 0.8376], ["H", 0.0551, 0.352, 0.8774]]}, "structure_after_r2scan": {"lattice_angstrom": [[11.46, 0.0, 0.0], [-5.73, 9.924, 0.0], [0.0, 0.0, 26.761]], "sites_fractional": [["Mo", 0.086, 0.6229, 0.0504], ["Se", 0.7524, 0.2896, 0.99], ["Se", 0.7533, 0.2898, 0.1148], ["Mo", 0.2531, 0.9587, 0.0509], ["Se", 0.9184, 0.6231, 0.9894], ["Se", 0.9216, 0.6241, 0.1138], ["Mo", 0.0865, 0.1239, 0.0521], ["Se", 0.7548, 0.7914, 0.99], ["Se", 0.7555, 0.7915, 0.1148], ["Mo", 0.2507, 0.454, 0.0517], ["Se", 0.9195, 0.1233, 0.99], ["Se", 0.9201, 0.124, 0.1143], ["Mo", 0.4213, 0.792, 0.0507], ["Se", 0.0841, 0.4539, 0.9893], ["Se", 0.0859, 0.4578, 0.1135], ["Mo", 0.4199, 0.2913, 0.0525], ["Se", 0.0858, 0.9579, 0.9893], ["Se", 0.0876, 0.9576, 0.1139], ["Mo", 0.5908, 0.6237, 0.0525], ["Se", 0.2529, 0.289, 0.9897], ["Se", 0.252, 0.2902, 0.1148], ["Mo", 0.7531, 0.957, 0.0523], ["Se", 0.4223, 0.6197, 0.9918], ["Se", 0.4201, 0.6236, 0.1131], ["Mo", 0.5863, 0.1238, 0.0526], ["Se", 0.2538, 0.7915, 0.9884], ["Se", 0.2525, 0.7917, 0.111], ["Mo", 0.7535, 0.4564, 0.0523], ["Se", 0.4211, 0.1259, 0.9903], ["Se", 0.4184, 0.1233, 0.1144], ["Mo", 0.9207, 0.791, 0.0518], ["Se", 0.588, 0.4563, 0.9902], ["Se", 0.5878, 0.4568, 0.115], ["Mo", 0.919, 0.2897, 0.052], ["Se", 0.5885, 0.9603, 0.9901], ["Se", 0.5853, 0.9558, 0.1143], ["Al", 0.2309, 0.9623, 0.7448], ["O", 0.8065, 0.8369, 0.7545], ["Al", 0.3505, 0.2897, 0.3277], ["O", 0.1755, 0.224, 0.4801], ["Al", 0.5418, 0.1584, 0.5898], ["O", 0.2843, 0.8694, 0.3053], ["O", 0.1444, 0.6272, 0.6189], ["O", 0.3638, 0.1782, 0.2876], ["O", 0.8979, 0.4766, 0.4297], ["O", 0.3704, 0.0771, 0.6106], ["O", 0.5514, 0.7829, 0.8949], ["O", 0.8044, 0.6693, 0.3411], ["O", 0.5563, 0.3051, 0.6111], ["Al", 0.5158, 0.2732, 0.7443], ["O", 0.6841, 0.2853, 0.7321], ["Si", 0.0832, 0.0708, 0.3913], ["O", 0.1201, 0.3094, 0.6623], ["O", 0.7555, 0.0385, 0.8733], ["O", 0.7008, 0.4797, 0.3955], ["Si", 0.3661, 0.8488, 0.4271], ["Si", 0.5507, 0.8785, 0.6745], ["Al", 0.2072, 0.5785, 0.2536], ["O", 0.1269, 0.0099, 0.634], ["O", 0.2959, 0.3924, 0.2964], ["Si", 0.6605, 0.1361, 0.7485], ["Si", 0.7328, 0.2531, 0.3236], ["Si", 0.7401, 0.1928, 0.533], ["O", 0.2172, 0.5951, 0.707], ["O", 0.4816, 0.5103, 0.8679], ["O", 0.789, 0.4509, 0.6563], ["O", 0.973, 0.1165, 0.4001], ["O", 0.5596, 0.6919, 0.3535], ["O", 0.7289, 0.9484, 0.3748], ["Al", 0.9887, 0.4736, 0.4843], ["Al", 0.6514, 0.0371, 0.2529], ["O", 0.8502, 0.8317, 0.6279], ["O", 0.6401, 0.9229, 0.6239], ["Al", 0.8517, 0.3996, 0.7033], ["O", 0.1663, 0.3609, 0.5664], ["O", 0.1855, 0.0463, 0.5388], ["O", 0.5825, 0.1609, 0.5274], ["Si", 0.8831, 0.0101, 0.2556], ["Si", 0.785, 0.6674, 0.4791], ["O", 0.3159, 0.73, 0.2166], ["Si", 0.4605, 0.4762, 0.8088], ["O", 0.861, 0.3284, 0.5153], ["O", 0.5254, 0.1155, 0.7818], ["Si", 0.1308, 0.6298, 0.7461], ["Al", 0.2069, 0.374, 0.5046], ["O", 0.8104, 0.2079, 0.3654], ["O", 0.6762, 0.5762, 0.6169], ["O", 0.2184, 0.1796, 0.3671], ["O", 0.4922, 0.9561, 0.8579], ["O", 0.3089, 0.7072, 0.4564], ["Al", 0.4345, 0.6144, 0.8971], ["Si", 0.2098, 0.9882, 0.5894], ["O", 0.0321, 0.8112, 0.2831], ["O", 0.2412, 0.8707, 0.4143], ["O", 0.7538, 0.0579, 0.5339], ["O", 0.9608, 0.057, 0.807], ["O", 0.4854, 0.1819, 0.874], ["O", 0.7498, 0.203, 0.2687], ["Al", 0.9677, 0.9952, 0.6404], ["O", 0.0949, 0.6202, 0.2785], ["O", 0.7092, 0.1703, 0.5994], ["O", 0.8377, 0.863, 0.2804], ["Si", 0.5817, 0.8433, 0.3541], ["O", 0.4532, 0.843, 0.3789], ["O", 0.7355, 0.505, 0.492], ["O", 0.122, 0.4471, 0.4673], ["O", 0.3561, 0.5072, 0.481], ["O", 0.0655, 0.3062, 0.7563], ["O", 0.5659, 0.6126, 0.7777], ["O", 0.9149, 0.1025, 0.3057], ["O", 0.5933, 0.0194, 0.706], ["O", 0.88, 0.2642, 0.6919], ["O", 0.2952, 0.9984, 0.8141], ["O", 0.9377, 0.6708, 0.5972], ["O", 0.9341, 0.7345, 0.4535], ["O", 0.5821, 0.7833, 0.7091], ["O", 0.473, 0.9731, 0.4595], ["Si", 0.0762, 0.6811, 0.5776], ["Si", 0.9139, 0.8121, 0.3166], ["O", 0.3205, 0.305, 0.6251], ["O", 0.0188, 0.0669, 0.2218], ["O", 0.4749, 0.4506, 0.3548], ["O", 0.7918, 0.7292, 0.5352], ["Al", 0.8789, 0.1374, 0.829], ["O", 0.4799, 0.9976, 0.246], ["O", 0.7631, 0.0004, 0.2216], ["Si", 0.8152, 0.7036, 0.5933], ["Si", 0.6437, 0.7704, 0.7619], ["Si", 0.9522, 0.9766, 0.7574], ["O", 0.3227, 0.5423, 0.6318], ["O", 0.3016, 0.4316, 0.7973], ["Si", 0.7362, 0.4192, 0.4439], ["O", 0.1872, 0.8422, 0.5771], ["O", 0.6813, 0.6725, 0.4399], ["Al", 0.0723, 0.8267, 0.4155], ["O", 0.0785, 0.9556, 0.7508], ["Al", 0.4009, 0.8226, 0.2743], ["O", 0.1394, 0.4185, 0.2295], ["O", 0.6152, 0.8593, 0.8023], ["Si", 0.4554, 0.0621, 0.8359], ["O", 0.0537, 0.6071, 0.5255], ["O", 0.5753, 0.8901, 0.2961], ["Si", 0.2355, 0.38, 0.6193], ["Si", 0.2207, 0.1155, 0.484], ["O", 0.3728, 0.1624, 0.4709], ["O", 0.1534, 0.5573, 0.7971], ["O", 0.3959, 0.7993, 0.6556], ["Si", 0.6499, 0.4411, 0.6445], ["Si", 0.8553, 0.0972, 0.3617], ["Al", 0.5036, 0.1332, 0.4654], ["Si", 0.2708, 0.6422, 0.6508], ["Si", 0.1216, 0.7512, 0.3082], ["O", 0.0405, 0.6965, 0.3632], ["O", 0.0058, 0.9154, 0.3641], ["Si", 0.0044, 0.2412, 0.7021], ["O", 0.4862, 0.3525, 0.7947], ["Al", 0.3939, 0.2256, 0.653], ["O", 0.777, 0.1494, 0.7834], ["O", 0.9721, 0.5389, 0.7353], ["Si", 0.6106, 0.9113, 0.8588], ["Si", 0.2797, 0.5571, 0.4438], ["Si", 0.1537, 0.4157, 0.7985], ["O", 0.8127, 0.4145, 0.3242], ["O", 0.6515, 0.2606, 0.4424], ["O", 0.0392, 0.3136, 0.8452], ["O", 0.2636, 0.5506, 0.8867], ["O", 0.3617, 0.1281, 0.7144], ["O", 0.5699, 0.1599, 0.3342], ["Al", 0.865, 0.5483, 0.3645], ["Si", 0.7588, 0.0497, 0.5954], ["Al", 0.6325, 0.5897, 0.3808], ["O", 0.9624, 0.0725, 0.7058], ["O", 0.5343, 0.3772, 0.6909], ["O", 0.3493, 0.6483, 0.2935], ["O", 0.9056, 0.0915, 0.6133], ["Al", 0.4302, 0.0765, 0.2942], ["O", 0.1952, 0.7933, 0.7466], ["O", 0.1159, 0.0036, 0.4414], ["O", 0.2827, 0.5313, 0.386], ["Al", 0.3861, 0.5454, 0.3363], ["H", 0.2262, 0.3718, 0.2714], ["H", 0.0438, 0.3591, 0.233], ["H", 0.286, 0.7721, 0.1925], ["H", 0.0998, 0.0786, 0.2375], ["H", 0.2294, 0.6112, 0.8822], ["H", 0.4864, 0.2596, 0.8585], ["H", 0.2245, 0.9848, 0.8371], ["H", 0.0641, 0.3533, 0.8783]]}, "definitions": "The barrier for holes is the channel's valence edge less the insulator's, and that for electrons is the insulator's conduction edge less the channel's. By our own rule, the glass's valence edge passes over one filled level for every 20 anions, which in oxides usually puts it 0.2 to 0.7 eV under the highest, and with nitrogen can put it further. Its conduction edge passes over up to as many empty levels that are spread over fewer than ten atoms.", "run_times": ["r²SCAN and HSE06 on the channel in our DFT code, 2 runs (3 to 12 atoms): 10 to 58 s each on 16 vCPUs (AMD EPYC).", "melt, quench and vibrations of the glass with PET-MAD, 6 runs (112 atoms): 2,626 to 3,510 s each on 4 vCPUs (AMD EPYC).", "r²SCAN relaxation of the glass in our DFT code, 6 runs (112 atoms): 91 to 248 s each on 16 vCPUs (AMD EPYC, Intel Xeon).", "levels of the glass in our DFT code, once with HSE06 and twice with dielectric-dependent PBE0, 6 runs (112 atoms): 170 to 353 s each on 16 vCPUs (AMD EPYC, Intel Xeon).", "melt and quench of the film with PET-MAD, 16 runs (152 atoms): 1,633 to 2,027 s each on 4 vCPUs (AMD EPYC).", "relaxation of the sheet on the film with PET-MAD and D3, 16 runs (188 atoms): 135 to 854 s each on 4 vCPUs (AMD EPYC, Intel Xeon).", "r²SCAN+rVV10 relaxation of the stack in our DFT code, 16 runs (188 atoms): 65 to 359 s each on 16 vCPUs (AMD EPYC, Intel Xeon)."]}